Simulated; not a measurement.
{"formula": "Hf3PN6", "space_group": "Cmc2_1", "property": "Bader charges", "method": {"name": "r²SCAN, with Bader's analysis of the density", "program": "our DFT code", "known_error": "In our tests on over 100 crystals, our DFT code's and VASP's mean charges of an element differed by 0.01 e in the median, and by about 0.3 e at most, in perchlorates, where our DFT code's match a calculation with all the electrons."}, "notes": ["Sites are numbered by element in the order of the structure's list, and are given only where an element's atoms differ by 0.05 e or more.", "A Bader charge is not an oxidation state: in a salt it's usually smaller, and in an alloy it also counts how the atoms share the space.", "Our own script averages the atoms' charges, and gives any maximum of the density on a bond between two like atoms of a non-metal or metalloid to those atoms.", "Electrons between the atoms, as in an electride, count as an atom's unless the density has a maximum there.", "The values leave out spin–orbit coupling."], "structure": {"cell": {"a": 8.611, "b": 10.758, "c": 4.886}, "sites": [["Hf", "4a", 0, 0.1068, 0], ["Hf", "8b", 0.187, 0.392, 0.0475], ["P", "4a", 0, 0.3035, 0.5927], ["N", "4a", 0, 0.2891, 0.2629], ["N", "4a", 0, 0.4467, 0.7186], ["N", "8b", 0.1514, 0.2392, 0.7415], ["N", "8b", 0.1604, 0.0121, 0.2845]], "relaxed_in": "r²SCAN", "starting_structure": "a calculated one from the Alexandria database"}, "values": {"mean_charges_e": {"Hf": 2.51, "P": 3.55, "N": -1.85}, "charges_of_unlike_sites_e": {"N1": -2.04, "N2": -1.99, "N3": -1.99, "N4": -1.54}, "mean_basin_volumes_Å3": {"Hf": 10.4, "P": 3.5, "N": 13.1}}, "ground_state": {"method": "r²SCAN", "program": "our DFT code", "energy_above_hull_meV_per_atom": 74, "magnetic_order": "none"}, "run_times": {"this_property": ["Our DFT code, r²SCAN single point with Bader charges (20 atoms, 360 k-points): 35 s on 16 vCPUs (AMD EPYC)."]}}